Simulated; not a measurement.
{"formula": "RbUO3", "space_group": "Pm-3m", "property": "Bader charges", "method": {"name": "r²SCAN+U (U = 1 eV on uranium), with Bader's analysis of the density", "program": "our DFT code", "known_error": "In our tests on over 100 crystals, our DFT code's and VASP's mean charges of an element differed by 0.01 e in the median, and by about 0.3 e at most, in perchlorates, where our DFT code's match a calculation with all the electrons."}, "notes": ["A Bader charge is not an oxidation state: in a salt it's usually smaller, and in an alloy it also counts how the atoms share the space.", "Our own script averages the atoms' charges, and gives any maximum of the density on a bond between two like atoms of a non-metal or metalloid to those atoms.", "The values leave out spin–orbit coupling.", "The remaining notes are on the crystal's structure and ground state.", "The ground state's moments on uranium are the spins alone, without the orbital moments that spin–orbit coupling brings. The real moments on uranium, and their order, may be quite different, or they may vanish.", "In our tests on UO₂, CeO₂ and CeF₃, the gap in r²SCAN+U was about 1 to 3 eV too narrow (against the measured gaps in Chen and Kaltsoyannis, J. Phys. Chem. C 126, 11426, 2022; Lukens et al., Chemical Science, 2023; and Itoh et al., Journal of Luminescence, 2009).", "With spin–orbit coupling a gap in r²SCAN+U is usually too narrow, so it needn't be nearer the real one than the gap without.", "r²SCAN+U can choose the wrong magnetic order, or give one to a crystal that really has none."], "values": {"mean_charges_e": {"Rb": 0.84, "U": 2.84, "O": -1.22}, "mean_basin_volumes_Å3": {"Rb": 22.2, "U": 15.3, "O": 14.7}}, "structure": {"cell": {"a": 4.336}, "sites": [["Rb", "1a", 0, 0, 0], ["U", "1b", 0.5, 0.5, 0.5], ["O", "3c", 0, 0.5, 0.5]], "relaxed_in": "r²SCAN+U (U = 1 eV on uranium)", "starting_structure": "a measured one from the Crystallography Open Database"}, "ground_state": {"method": "r²SCAN+U", "program": "our DFT code", "energy_above_hull_meV_per_atom": 0, "magnetic_order": "antiferromagnetic"}, "run_times": {"this_property": ["Our DFT code, r²SCAN+U single point with Bader charges (10 atoms, 6×6×6 k-mesh, spin-polarised): 25 s on 4 vCPUs (AMD EPYC)."]}}